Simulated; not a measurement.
{"formula": "BaCu2SnGe", "space_group": "P4/nmm", "property": "relaxed structure and formation energy", "method": {"name": "r²SCAN", "program": "dft", "known_error": "On alloys and other crystals with few anions or none in our tests, it missed measured formation enthalpies by 0.05 eV per atom and volumes by 1.5% on average. Its competing phases and elements may have used any of our builds. Put on one zero, their energies agreed within 0.13 meV per atom in nine of ten, but about one magnetic run in fifty ended in another state."}, "notes": ["A learned potential took the relaxation's first steps, and DFT finished it. No distortion of lower symmetry was looked for, except any that an order of spins or orbitals brings, so the crystal may be unstable against one.", "The values with spin–orbit coupling rest on a further run, with no atom moved. All the others leave it out.", "The hull is built from a list of measured and predicted phases of these elements, in the same method. Most of those were relaxed by a learned potential and then loosely by DFT, which in a few left the potential's cell as it was.", "In our tests the cohesive energies of 22 transition metals missed by 0.4 eV per atom on average, and a compound carries its elements' errors in proportion.", "The states at the Fermi level are averaged over about 0.1 eV.", "A label such as Cu1 counts that element's sites, in the structure's order.", "The formation energy is relative to bcc Ba, fcc Cu, grey Sn and diamond Ge.", "Our list of phases has no other structure of this formula, so none was compared.", "r²SCAN puts grey tin, the reference for Sn, about 0.1 eV per atom too far below white tin, the metal (against the real difference in Mehl et al., arXiv:2010.07168). So a metal's formation energy can be about 0.1 eV too high for each Sn atom, as our fit to measured intermetallics also finds, with a wide scatter. That changes its energy above the hull only where elemental Sn is a competing phase."], "structure": {"origin_choice": 2, "cell": {"a": 4.491, "c": 10.686}, "sites": [["Ba", "2c", 0.25, 0.25, 0.2317], ["Cu", "2a", 0.75, 0.25, 0], ["Cu", "2c", 0.25, 0.25, 0.6468], ["Sn", "2b", 0.75, 0.25, 0.5], ["Ge", "2c", 0.25, 0.25, 0.8873]], "relaxed_in": "r²SCAN", "before_relaxation": {"source": "a calculated one from the Open Quantum Materials Database", "space_group": "P4/nmm", "origin_choice": 2, "cell": {"a": 4.523, "c": 10.853}, "sites": [["Ba", "2c", 0.25, 0.25, 0.232], ["Cu", "2a", 0.75, 0.25, 0], ["Cu", "2c", 0.25, 0.25, 0.6474], ["Sn", "2b", 0.75, 0.25, 0.5], ["Ge", "2c", 0.25, 0.25, 0.8866]]}}, "values": {"formation_energy_eV_per_atom": -0.327, "energy_above_hull_meV_per_atom": 71, "cohesive_energy_eV_per_atom": 3.72, "band_gap_eV": 0.0, "states_at_fermi_level_per_eV_per_atom": 0.48, "unenhanced_sommerfeld_coefficient_mJ_per_K2_per_mol_of_atoms": 1.14, "density_g_per_cm3": 7.02, "volume_Å3_per_atom": 21.56, "magnetic_order": "none", "formation_energy_with_spin_orbit_eV_per_atom": -0.327, "band_gap_with_spin_orbit_eV": 0.0, "states_at_fermi_level_with_spin_orbit_per_eV_per_atom": 0.48, "dimensions_of_bonding": 3, "is_polar": false, "nearest_neighbours_Å": {"Cu–Ge": 2.55, "Cu–Sn": 2.74, "Ba–Cu": 3.34}, "neighbours": {"Ba": "8 Cu (4 at 3.34 and 4 at 3.43 Å), 4 Ge at 3.42 Å and 4 Sn at 3.64 Å [1 more Ge at 3.68 Å]", "Cu1": "4 Ge at 2.55 Å, 4 Cu at 3.18 Å and 4 Ba at 3.34 Å", "Cu2": "1 Ge at 2.57 Å, 4 Sn at 2.74 Å and 4 Ba at 3.43 Å", "Sn": "4 Cu at 2.74 Å, 4 Sn at 3.18 Å and 4 Ba at 3.64 Å [distorted cuboctahedron]", "Ge": "5 Cu (4 at 2.55 and 1 at 2.57 Å) and 4 Ba at 3.42 Å [1 more Ba at 3.68 Å]"}, "shortest_distances_of_other_pairs_Å": {"Ge–Ge": 3.99}, "lowest_mixture_of_other_formulas": [{"formula": "Cu", "share_of_atoms": 0.4}, {"formula": "BaGe2", "space_group": "Pnma", "share_of_atoms": 0.3, "formation_energy_eV_per_atom": -0.631, "structure_is_from": "the Materials Project"}, {"formula": "BaSn2", "space_group": "P-3m1", "share_of_atoms": 0.3, "formation_energy_eV_per_atom": -0.696, "structure_is_from": "the Materials Project"}], "energy_above_that_mixture_meV_per_atom": 71}, "notes_on_the_results": {"notes": ["No lower state came from starting with parallel or opposed spins."]}, "run_times": {"relaxation_and_ground_state": ["The learned potential PET-MAD, first guess at the structure, which DFT may not use (10 atoms): 16 s on 4 vCPUs (AMD EPYC).", "r²SCAN single point, 9 runs: from 8 s (10 atoms, 144 k-points, light settings) to 39 s (20 atoms, 72 k-points, spin-polarised, light settings) on 4 vCPUs (AMD EPYC), summing to 3.0 min.", "r²SCAN single point, 2 runs (20 atoms, 72 k-points, spin-polarised, light settings): 20 to 25 s each on 16 vCPUs (AMD EPYC).", "r²SCAN relaxation (10 atoms, 192 k-points, 5 steps): 10 s on 16 vCPUs (AMD EPYC).", "r²SCAN single point with band energies (10 atoms, 196 k-points, bands at 121 k-points): 12 s on 16 vCPUs (AMD EPYC).", "r²SCAN single point with density of states (10 atoms, 147 k-points, 1,176-point k-mesh for the density of states): 10 s on 16 vCPUs (AMD EPYC).", "r²SCAN+SOC single point with density of states (10 atoms, 147 k-points, 1,176-point k-mesh for the density of states): 37 s on 16 vCPUs (AMD EPYC).", "Together these used 43 vCPU-minutes."]}}